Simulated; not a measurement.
{"formula": "IrPd8Pt2", "space_group": "C2/m", "property": "relaxed structure and formation energy", "method": {"name": "r²SCAN", "program": "our DFT code", "known_error": "On alloys and other crystals with few anions or none in our tests, it missed measured formation enthalpies by 0.05 eV per atom and volumes by 1.5% on average. Its competing phases and elements may have used any of our builds. Put on one zero, their energies agreed within 0.13 meV per atom in nine of ten, but about one magnetic run in fifty ended in another state."}, "notes": ["A learned potential took the relaxation's first steps, and DFT finished it. No distortion of lower symmetry was looked for, except any that an order of spins or orbitals brings, so the crystal may be unstable against one.", "The values with spin–orbit coupling rest on a further run, with no atom moved and the spins started along c. All the others leave it out. In our tests on six compounds, our DFT code and VASP differed by 0.01 eV per atom on average in the coupling's effect on the formation energy.", "The hull is built from a list of measured and predicted phases of these elements, in the same method. Most of those were relaxed by a learned potential and then loosely by DFT, which in a few left the potential's cell as it was.", "In our tests the cohesive energies of 22 transition metals missed by 0.4 eV per atom on average, and a compound carries its elements' errors in proportion.", "The states at the Fermi level are averaged over about 0.1 eV.", "A label such as Pd1 counts that element's sites, in the structure's order.", "The formation energy is relative to fcc Ir, fcc Pd (ferromagnetic in r²SCAN, unlike the real metal; the moments lower that metal by about 10 meV per Pd atom) and fcc Pt.", "Our list of phases has no other structure of this formula, so none was compared.", "The magnetic orders were compared without spin–orbit coupling, which is strong on Ir, and can change which is lowest.", "r²SCAN can give a metal moments that are too large, or that the real one lacks, and can choose the wrong order."], "structure": {"cell": {"a": 14.118, "b": 3.893, "c": 6.18, "beta": 105.07}, "sites": [["Ir", "2a", 0, 0, 0], ["Pd", "4i", 0.0897, 0, 0.4501], ["Pd", "4i", 0.1806, 0, 0.907], ["Pd", "4i", 0.3653, 0, 0.8218], ["Pd", "4i", 0.4549, 0, 0.269], ["Pt", "4i", 0.2729, 0, 0.3656]], "relaxed_in": "r²SCAN", "before_relaxation": {"source": "a calculated one from the Alexandria database", "space_group": "C2/m", "cell": {"a": 14.255, "b": 3.928, "c": 6.215, "beta": 104.74}, "sites": [["Ir", "2a", 0, 0, 0], ["Pd", "4i", 0.0897, 0, 0.4503], ["Pd", "4i", 0.1799, 0, 0.9058], ["Pd", "4i", 0.3645, 0, 0.8215], ["Pd", "4i", 0.4553, 0, 0.2683], ["Pt", "4i", 0.2724, 0, 0.3648]]}}, "values": {"formation_energy_eV_per_atom": 0.039, "energy_above_hull_meV_per_atom": 58, "cohesive_energy_eV_per_atom": 4.62, "band_gap_eV": 0.0, "states_at_fermi_level_per_eV_per_atom": 1.35, "unenhanced_sommerfeld_coefficient_mJ_per_K2_per_mol_of_atoms": 3.18, "density_g_per_cm3": 14.51, "volume_Å3_per_atom": 14.91, "magnetic_order": "ferromagnetic", "kind_of_order_is_decided_in_this_method": true, "net_moment_μB_per_formula_unit": 4.22, "formation_energy_with_spin_orbit_eV_per_atom": 0.026, "band_gap_with_spin_orbit_eV": 0.0, "states_at_fermi_level_with_spin_orbit_per_eV_per_atom": 1.43, "dimensions_of_bonding": 3, "is_polar": false, "nearest_neighbours_Å": {"Pd–Pd": 2.72, "Ir–Pd": 2.74, "Pt–Pt": 2.74}, "neighbours": {"Ir": "12 Pd (10 at 2.74 and 2 at 2.76 Å) [cuboctahedron]", "Pd1": "1 Ir at 2.74 Å, 8 Pd at 2.75 to 2.79 Å and 3 Pt (1 at 2.77 and 2 at 2.78 Å) [cuboctahedron]", "Pd2": "8 Pd (4 at 2.75, 1 at 2.78 and 3 at 2.79 Å), 1 Ir at 2.76 Å and 3 Pt (2 at 2.76 and 1 at 2.79 Å) [cuboctahedron]", "Pd3": "7 Pd at 2.72 to 2.79 Å, 2 Ir at 2.74 Å and 3 Pt (1 at 2.78 and 2 at 2.79 Å) [cuboctahedron]", "Pd4": "9 Pd at 2.72 to 2.81 Å, 2 Ir at 2.74 Å and 1 Pt at 2.79 Å [cuboctahedron]", "Pt": "2 Pt at 2.74 Å and 10 Pd at 2.76 to 2.79 Å [cuboctahedron]"}, "shortest_distances_of_other_pairs_Å": {"Ir–Ir": 3.89, "Ir–Pt": 3.93}, "lowest_mixture_of_other_formulas": [{"formula": "Pd3Pt", "space_group": "Cmmm", "share_of_atoms": 0.545, "formation_energy_eV_per_atom": -0.026, "structure_is_by_analogy": true}, {"formula": "Pd7Pt", "space_group": "Fm-3m", "share_of_atoms": 0.364, "formation_energy_eV_per_atom": -0.015, "structure_is_from": "Alexandria"}, {"formula": "Ir", "share_of_atoms": 0.091}], "energy_above_that_mixture_meV_per_atom": 58}, "notes_on_the_results": {"notes": ["Spin–orbit coupling takes its largest spin moment from 0.96 to 0.41 μB."]}, "run_times": {"relaxation_and_ground_state": ["The learned potential PET-MAD, first guess at the structure, which DFT may not use (11 atoms): 21 s on 4 vCPUs (AMD EPYC).", "Our DFT code, r²SCAN single point (11 atoms, 72 k-points, spin-polarised): 16 s on 4 vCPUs (AMD EPYC).", "Our DFT code, r²SCAN single point, 15 runs: from 8 s (11 atoms, 336 k-points, light settings) to 78 s (22 atoms, 180 k-points, spin-polarised, light settings) on 16 vCPUs, summing to 5.9 min.", "Our DFT code, r²SCAN relaxation, 2 runs (11 atoms, 5 steps): 10 s (225 k-points) and 27 s (240 k-points, spin-polarised) on 16 vCPUs (AMD EPYC).", "Our DFT code, r²SCAN single point, 6 runs (22 atoms, spin-polarised, light settings): from 83 s (180 k-points) to 3.2 min (192 k-points) on 16 vCPUs (AMD EPYC), summing to 13 min.", "Our DFT code, r²SCAN single point with band energies (11 atoms, 600 k-points, bands at 372 k-points, spin-polarised): 48 s on 16 vCPUs (AMD EPYC).", "Our DFT code, r²SCAN single point with density of states (11 atoms, 135 k-points, 1,080-point k-mesh for the density of states, spin-polarised): 32 s on 16 vCPUs (Intel Xeon).", "Our DFT code, r²SCAN+SOC single point with density of states (11 atoms, 135 k-points, 1,080-point k-mesh for the density of states): 87 s on 16 vCPUs (AMD EPYC).", "Together these used 6.0 vCPU-hours."]}}